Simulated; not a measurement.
{"what": "Modifying a surface, as before an etch: added S, on bare NiAl(110)", "coverage": "8 S atoms in the cell, which is 8.7 per nm², or 1 for each (1×1) cell of the unreconstructed face", "series": "The coverage changes, through 1, 4, 8, 12 and 16 in the cell.", "method": "Plane-wave PAW DFT in our DFT code, with a smooth cutoff centred on 570 eV, a Γ-centred 3×3 mesh, a dipole correction, and Gaussian smearing of 0.2 eV, extrapolated to zero. Slabs and gases were relaxed in r²SCAN+rVV10. RPBE and rev-vdW-DF2 are single points on the r²SCAN+rVV10 structures and lattice, and of those only rev-vdW-DF2 has dispersion. The cell keeps the untreated lattice, so a modified layer can be strained. Energies have no zero-point, thermal or spin–orbit terms, and none is a barrier. Each slab's energy had a search for lower electronic states, spin-polarised ones included. Each gas is the lowest of a few shapes, in each functional's own lowest spin, which needn't be the measured ground state.", "starting_surface": "Al₃₂Ni₃₂, over 92.4 Å². The slab was cut from the bulk crystal, with 4 atomic layers. The lowest 2 are held at the bulk's places.", "search": "Basin hopping with short anneals, on the learned potentials PET-MAD-XS and PET-MAD-S (1.6), which have no spin, tried 13,275 structures, with the added atoms on the surface, in its bonds and beneath it. From the lowest, 200 more were tried on another learned potential. The lowest structures at a lower coverage (repeated at other sites) and with other added elements were also tried here, first on a learned potential. The surface's own atoms could move, but none was added or lost. A structure didn't count if a molecule had come off, if two like added atoms had bonded, if one lay among the held atoms, or if it stood over 6 Å above the starting top. DFT calculated 18 of them and relaxed 9, with PET-MAD-S choosing the optimiser's steps. DFT ranked them without spin, apart from the few that had a search for lower states, and then tried 13 of the others again with spin. The lowest in this cell needn't be the real surface's form, nor one that it can reach.", "known_errors": "This kind's check against measurements passed for structures, and missed for energies and levels. In r²SCAN+rVV10, 25 bond lengths of adatoms on metals, Si and Ge were off by a mean 1.3% (0.03 Å), and the commonest site was right in all 30 layers, though for I on Ni(100) the lowest structure was a rebuilt one, and not the measured overlayer. It overbound H, O, Cl and I on metals by a mean 12% of the bond to the free atom (0.41 eV in 14 cases, against a mark of 8%), and by 28% in the four with a halogen. On those 14, rev-vdW-DF2 erred by 12% and RPBE by 5%. They take the lowest calculated coverage, which can be below the measured one. In r²SCAN+rVV10, eight changes of a work function, ionisation energy or electron affinity were off by a mean 38% (0.51 eV, against a mark of 25%), and 11 of 12 measured signs were right. The largest error was 87% (2.6 eV), for O on diamond, where the search found a rebuilt layer that the real surface needn't have. Against nine measured enthalpies of reactions among main-group gases, the bare electronic energies were off by a mean 2% (0.16 eV) in r²SCAN+rVV10, 8% in RPBE, 5% in rev-vdW-DF2 and 2% in HSE06. Against four of tungsten's fluorides, which also lack spin–orbit coupling, r²SCAN+rVV10 overbound by a mean 7% (0.9 eV). Removal energies haven't been checked against measurements, and aren't etch rates. They can jump by several eV between coverages, with how well the hole heals. Of about 1,600 whose remaining atoms another calculation also reached, a fifth were over 10% lower with the rest in its lowest known form. RPBE's removal energies can be far below the others'. In one test each on Si, TiN and HfO₂, relaxing the slabs in RPBE at its own volume raised them by 1, 5 and 19% (up to 0.65 eV), which closed under a fifth of that difference. A second search, twice as hard and from another seed, ended over 0.05 eV a cell above or below the first in 3 of 78 plain overlayers, and in 33 of 76 rebuilt layers. Those 33 differed by a median 3% of the mean reaction energy (0.04 eV), and four by over 10%. On the same structures and one k-point, VASP differed from our DFT code by a mean 0.7% in both 173 reaction energies (0.01 eV) and 100 removal energies (0.03 eV). Lower structures can still have been missed. A rebuilt layer's shift of levels depends on the structure that its search ended in, which all the methods share. In 76 such layers a second search moved it by a mean 22% (0.24 eV) in r²SCAN+rVV10, and by up to 2 eV, with a change of sign. It moved 78 plain overlayers' shifts by a mean 4%, and seven of those by 0.05 to 0.5 eV.", "lowest_structure_in_r²SCAN+rVV10": "Back bonds broken in the cell: 14. Added atoms that lie beneath a neighbour: 0. Atoms other than H, N, O, S and halogens that lie over 1.2 Å from the starting places that they best match: 2 Al (up to 3.9 Å; 2 lifted by over 1.5 Å, and at most 1.9) and 1 Ni (up to 4.9 Å). New bonds among the surface's own atoms: 5 Ni–Ni and 3 Al–Ni.", "reaction_energies_eV (negative is downhill)": [{"reaction": "1/2 S₂(g) → S(surface)", "mean_from_the_starting_surface": {"r²SCAN+rVV10": -2.25, "RPBE": -1.62, "rev-vdW-DF2": -2.11}, "methods_on_its_sign": "they agree", "mean_from_4_to_8_in_the_cell": {"r²SCAN+rVV10": -1.88, "RPBE": -1.28, "rev-vdW-DF2": -1.81}}, {"reaction": "S(g) → S(surface)", "mean_from_the_starting_surface": {"r²SCAN+rVV10": -4.67, "RPBE": -3.96, "rev-vdW-DF2": -4.57}, "methods_on_its_sign": "they agree"}, {"reaction": "H₂S(g) → S(surface) + H₂(g)", "mean_from_the_starting_surface": {"r²SCAN+rVV10": -1.43, "RPBE": -0.85, "rev-vdW-DF2": -1.34}, "methods_on_its_sign": "they agree"}], "taking_off_an_atom": {"about": "The energy to take one atom of the surface into the gas, alone or with ligands from within 5 Å. PET-MAD-S ranked up to 12 unlike atoms that have enough within that reach, mostly with only their own and the nearest others, and DFT relaxed what the easiest of those left behind. That had no further search, so each value is an upper bound on its reaction's energy in this cell. A lone atom was taken from a modified site. Bonds and moves are net changes, since a like atom can drop into the hole. Only these products were tried.", "from_this_surface": [{"leaves_as": "Ni(g)", "its_unpaired_electrons_in_r²SCAN+rVV10": 2, "energy_eV": {"r²SCAN+rVV10": 5.22, "RPBE": 4.47, "rev-vdW-DF2": 5.23}, "methods_on_the_sign": "they agree", "bonds_cut": {"Ni–Ni": 2, "Al–Ni": 5, "Ni–S": 2}, "net_bonds_gained_by_the_rest": {"Al–S": -1}, "atoms_tried": 8, "largest_move_of_the_rest_Å": 0.54}], "from_the_starting_surface": [{"leaves_as": "Ni(g)", "its_unpaired_electrons_in_r²SCAN+rVV10": 2, "energy_eV": {"r²SCAN+rVV10": 5.87, "RPBE": 5.21, "rev-vdW-DF2": 5.91}, "methods_on_the_sign": "they agree", "bonds_cut": {"Al–Ni": 6}, "atoms_tried": 1, "largest_move_of_the_rest_Å": 0.11}]}, "the_modified_layer": {"about": "All in r²SCAN+rVV10, as means over each group. For the surface's own atoms, two numbers are the values before and after the modification. Bonds are judged by distance. A back bond joins two of the starting surface's atoms, other than H and terminal groups, and counts as broken once it's 25% longer or another atom has gone into it. ICOHP (more negative for a stronger covalent bond, and not a bond energy) and the bond order ICOBI come from our DFT code's own, still provisional projection, and compare only between bonds of the same elements. Bader's charges are left out where their basins are in doubt. Löwdin's depend on the projection, and show only trends.", "added_atoms": [{"atoms": "3 S, bonded to 2 Al and 2 Ni", "height_over_those_Å": 1.28, "Bader_charge_e": -1.17, "Löwdin_charge_e": -0.26, "S–Ni": {"length_Å": 2.31, "range_Å": [2.21, 2.4], "ICOHP_eV": -1.48, "ICOBI": 0.24}, "S–Al": {"length_Å": 2.37, "range_Å": [2.3, 2.51], "ICOHP_eV": -4.49, "ICOBI": 0.6}}, {"atoms": "2 S, bonded to 2 Al and 1 Ni", "height_over_those_Å": 1.32, "Bader_charge_e": -1.3, "Löwdin_charge_e": -0.29, "S–Ni": {"length_Å": 2.325, "range_Å": [2.3, 2.35], "ICOHP_eV": -1.42, "ICOBI": 0.26}, "S–Al": {"length_Å": 2.283, "range_Å": [2.23, 2.34], "ICOHP_eV": -5.45, "ICOBI": 0.74}}, {"atoms": "1 S, bonded to 2 Al", "height_over_those_Å": 1.66, "Bader_charge_e": -1.48, "Löwdin_charge_e": -0.35, "S–Al": {"length_Å": 2.187, "ICOHP_eV": -6.26, "ICOBI": 0.91}}, {"atoms": "1 S, bonded to 3 Al and 1 Ni", "height_over_those_Å": 1.4, "Bader_charge_e": -1.41, "Löwdin_charge_e": -0.26, "S–Ni": {"length_Å": 2.329, "ICOHP_eV": -1.21, "ICOBI": 0.23}, "S–Al": {"length_Å": 2.389, "range_Å": [2.35, 2.43], "ICOHP_eV": -4.06, "ICOBI": 0.56}}, {"atoms": "1 S, bonded to 5 Ni", "height_over_those_Å": 0.88, "Bader_charge_e": -0.61, "Löwdin_charge_e": -0.25, "S–Ni": {"length_Å": 2.221, "range_Å": [2.17, 2.25], "ICOHP_eV": -2.12, "ICOBI": 0.29}}], "lowest_and_highest_added_atom_over_the_starting_top_Å": [0.38, 3.46], "mean_distance_to_the_nearest_like_added_atom_Å": {"S": 3.46}, "the_surface's_atoms": [{"atoms": "3 Al, bonded to 1 S of the added atoms", "rise_Å": -0.03, "Bader_charge_e": [1.51, 1.97], "change_of_Löwdin_charge_e": 0.18, "back_bonds_an_atom": {"before": 6.0, "kept": 5.7, "broken": 0.3, "new": {"Ni": 0.3}}, "kept_back_bonds": {"to": "Ni", "length_Å": [2.51, 2.487], "ICOHP_eV": [-1.41, -1.33], "ICOBI": [0.24, 0.208]}}, {"atoms": "3 Al, bonded to 2 S of the added atoms", "rise_Å": 0.03, "Bader_charge_e": [1.51, 2.09], "change_of_Löwdin_charge_e": 0.33, "back_bonds_an_atom": {"before": 6.0, "kept": 5.0, "broken": 1.0}, "kept_back_bonds": {"to": "Ni", "length_Å": [2.513, 2.517], "ICOHP_eV": [-1.38, -1.21], "ICOBI": [0.234, 0.189]}}, {"atoms": "2 lifted Al, bonded to 3 S of the added atoms", "rise_Å": 1.81, "Bader_charge_e": [1.51, 2.26], "change_of_Löwdin_charge_e": 0.66, "back_bonds_an_atom": {"before": 6.0, "kept": 2.0, "broken": 4.0, "new": {"Ni": 1.0}}, "kept_back_bonds": {"to": "Ni", "length_Å": [2.482, 2.603], "ICOHP_eV": [-1.63, -1.06], "ICOBI": [0.281, 0.161]}}, {"atoms": "4 Ni, bonded to 1 S of the added atoms", "rise_Å": 0.05, "Bader_charge_e": [-1.79, -1.19], "change_of_Löwdin_charge_e": -0.01, "back_bonds_an_atom": {"before": 6.5, "kept": 4.5, "broken": 2.0, "new": {"Ni": 3.2, "Al": 0.8}}, "kept_back_bonds": {"to": "Al", "length_Å": [2.454, 2.492], "ICOHP_eV": [-1.47, -1.37], "ICOBI": [0.235, 0.205]}}, {"atoms": "5 Ni, bonded to 2 S of the added atoms", "rise_Å": 0.06, "Bader_charge_e": [-1.81, -0.89], "change_of_Löwdin_charge_e": 0.04, "back_bonds_an_atom": {"before": 6.0, "kept": 5.2, "broken": 0.8, "new": {"Ni": 1.6}}, "kept_back_bonds": {"to": "Al", "length_Å": [2.443, 2.511], "ICOHP_eV": [-1.55, -1.28], "ICOBI": [0.26, 0.204]}}], "broken_back_bonds_in_the_cell": 14}, "levels_eV": {"work_function_before_and_after": {"r²SCAN+rVV10": [4.87, 5.57], "RPBE": [4.62, 5.31], "rev-vdW-DF2": [4.89, 5.57]}, "its_change": {"r²SCAN+rVV10": 0.7, "RPBE": 0.69, "rev-vdW-DF2": 0.69}}, "other_structures": {"others_that_r²SCAN+rVV10_relaxed_to_within_0.01_to_0.2_eV_a_cell": 4, "some_with_other_sites_or_bonds (which needn't be the next lowest)": [{"r²SCAN+rVV10_energy_above_this_one_eV_a_cell": 0.06, "added_atoms": "2 S bonded to 2 Al and 1 Ni; 2 S bonded to 2 Al and 2 Ni; 2 S bonded to 3 Al and 1 Ni; 1 S bonded to 2 Al; 1 S bonded to 5 Ni. Broken bonds of the surface's own: 14. New ones: 8."}, {"r²SCAN+rVV10_energy_above_this_one_eV_a_cell": 0.23, "added_atoms": "3 S bonded to 3 Al and 1 Ni; 2 S bonded to 2 Al and 2 Ni; 1 S bonded to 2 Al; 1 S bonded to 2 Al and 1 Ni; 1 S bonded to 5 Ni. Broken bonds of the surface's own: 13. New ones: 9."}, {"r²SCAN+rVV10_energy_above_this_one_eV_a_cell": 0.81, "added_atoms": "8 S bonded to 1 Al and 2 Ni. Broken bonds of the surface's own: 0. New ones: 1."}]}, "structure": {"about": "Relaxed in r²SCAN+rVV10, in Cartesian Å, and without its 32 deepest atoms.", "cell": [[11.43, 0.0, 0.0], [-5.715, 8.082, 0.0], [0.0, 0.0, 26.0]], "added": ["S -1.62 6.38 11.60", "S -0.65 3.00 10.14", "S 5.73 1.21 9.90", "S 7.24 4.51 9.79", "S 1.76 0.68 9.77", "S 4.07 7.90 9.43", "S 3.90 4.13 9.31", "S 0.57 6.02 8.51"], "others": ["Al -1.87 4.86 10.03", "Al -1.69 7.68 9.86", "Al 9.91 1.84 8.30", "Al 4.33 2.12 8.14", "Al -4.07 6.11 8.12", "Al 1.46 2.24 8.10", "Al 7.09 1.95 8.08", "Ni -5.50 8.06 8.07", "Al 4.17 6.14 8.05", "Ni -0.19 3.95 8.04", "Ni 2.21 4.69 8.01", "Ni 5.81 4.13 7.97", "Ni 8.50 3.84 7.95", "Ni -1.57 6.07 7.92", "Ni -0.03 8.08 7.91", "Ni 2.83 0.16 7.87", "Ni 0.32 6.06 6.29", "Ni -0.09 2.03 6.14", "Ni 5.70 6.11 6.13", "Ni 8.61 2.05 6.09", "Ni 5.68 2.03 6.07", "Al 4.27 4.07 6.07", "Al 7.22 0.04 6.06", "Al 10.01 0.01 6.05", "Al -1.45 4.17 6.04", "Ni 2.91 2.01 6.04", "Al -1.40 7.98 6.01", "Al 7.12 4.05 5.99", "Al 1.39 0.06 5.98", "Ni -2.98 6.10 5.96", "Al 1.42 3.97 5.96", "Ni 2.93 6.09 5.93"]}, "run_times": ["r²SCAN+rVV10 relaxation of the starting surface in our DFT code, with other functionals' single points (64 atoms): 1,199 s on 16 vCPUs (AMD EPYC).", "r²SCAN+rVV10 relaxations of a gas in our DFT code, with other functionals' single points, 5 runs (1 to 3 atoms): 29 to 671 s each on 8 vCPUs (AMD EPYC).", "relaxations with the treatment undone, on the learned potential PET-MAD-S (1.6): 21 s on 32 vCPUs (Intel Xeon).", "r²SCAN+rVV10 relaxations of the surfaces that products leave behind, in our DFT code, with other functionals' single points, 2 runs (63 to 71 atoms): 476 to 813 s each on 32 vCPUs (AMD EPYC, Intel Xeon).", "basin hopping on the learned potentials PET-MAD-XS and PET-MAD-S (1.6), 2 runs (72 atoms): 688 to 1,521 s each on 16 vCPUs (AMD EPYC, Intel Xeon).", "random changes to structures, with no calculation: 6 s on 4 vCPUs (Intel Xeon).", "relaxations with a learned potential, and not DFT, 4 runs (72 atoms): 1 to 15 s each on one shared H100.", "r²SCAN+rVV10 relaxations of a coverage's candidates in our DFT code, with other functionals' single points, 2 runs (72 atoms): 1,566 to 3,979 s each on 32 vCPUs (AMD EPYC, Intel Xeon)."]}